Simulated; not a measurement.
{"formula": "La2HfO5", "space_group": "Pnma", "property": "spin–orbit splittings at the band edges", "method": {"name": "r²SCAN with spin–orbit coupling", "program": "dft", "known_error": "In our tests on 11 semiconductors with no atom heavier than tellurium, r²SCAN's split-off energies were typically 5% under the measured ones (in Carrier and Wei, arXiv:cond-mat/0403409), while its gaps are usually too narrow, and its spin splittings have had only one test against measurement (Sakano et al., arXiv:1205.3005)."}, "notes": ["The bands, and so the gap, were made self-consistent with spin–orbit coupling, with no atom moved.", "The crystal has an inversion, which with time reversal keeps every level twofold, so no band's spins are split.", "Coordinates of k are in the reciprocal axes of the conventional cell.", "The remaining notes are on the crystal's structure and ground state.", "The gap in r²SCAN is typically 20 to 30% too narrow, by our tests."], "values": {"r²SCAN_gap_without_the_coupling_eV": 4.59, "r²SCAN_gap_with_the_coupling_eV": 4.58, "valence_top_at": "near k = (0.5, 0.33, 0)", "conduction_bottom_at": "Γ", "valence_spin_splitting_meV": 0, "valence_spin_splitting_coefficient_α_eV_Å": 0, "conduction_spin_splitting_meV": 0, "conduction_spin_splitting_coefficient_α_eV_Å": 0}, "structure": {"cell": {"a": 11.179, "b": 3.945, "c": 11.897}, "sites": [["La", "4c", 0.1101, 0.25, 0.2212], ["La", "4c", 0.1324, 0.25, 0.5629], ["Hf", "4c", 0.179, 0.25, 0.8821], ["O", "4c", 0.0118, 0.25, 0.8403], ["O", "4c", 0.2304, 0.25, 0.046], ["O", "4c", 0.2642, 0.25, 0.3857], ["O", "4c", 0.2632, 0.25, 0.7327], ["O", "4c", 0.4966, 0.25, 0.1023]], "relaxed_in": "r²SCAN", "starting_structure": "a calculated one from the Materials Project"}, "ground_state": {"method": "r²SCAN", "program": "dft", "energy_above_hull_meV_per_atom": 30, "magnetic_order": "none"}, "notes_on_the_results": {"notes": ["Without the coupling, neither edge is a threefold level that lies clear of the other bands, so no split-off energy is given."]}, "run_times": {"this_property": ["r²SCAN+SOC single point with band energies (32 atoms, 20 k-points, with a search for the band edges over many further k-points): 76 s on 16 vCPUs (AMD EPYC)."]}}